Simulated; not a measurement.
{"property": "capture of carriers at a defect's level", "host": "rutile SnO₂", "formula": "SnO2", "space_group": "P4_2/mnm", "defect": "Ga on a site of Sn", "symbol": "Ga_Sn", "level": "(0/-1)", "series": ["Capture at the levels of Ga_Sn in rutile SnO₂", "Capture at the (0/-1) level of Ga_Sn in rutile SnO₂, alone and with a neighbouring defect", "Capture at the (0/-1) level of defects on a site of Sn in rutile SnO₂", "Capture at the (0/-1) level of Ga on a cation's site, in several hosts"], "method": "Every value is calculated by DFT, and not measured, in our plane-wave PAW DFT code. Each is under its method's name: the screened hybrid HSE06; DD-r²SCAN, which is r²SCAN with a share of 1/ε∞ = 0.243 of unscreened exact exchange; the middle-range hybrid HISS; or plain r²SCAN, whose gap is too narrow. The cell has 120 sites, on r²SCAN's lattice, with one mean-value k-point and smooth cutoffs centred on 510 eV (HSE06 and HISS) and 540 eV (DD-r²SCAN and r²SCAN). Each charge's start came from a search of many sites, shapes and spins in r²SCAN and HSE06, on an earlier build. HSE06 relaxed those starts. To find two states that a downhill path joins, one charge's structure is then given the other charge and relaxed. Each method relaxed both states at those spins, and followed each along the line through the minima, with closed shells kept unpolarised. Lower electronic states were searched for at both minima's structures, and not at the other points. The points take a looser SCF tolerance than the default, which moved a test's energy by under 0.2 meV. Where the carrier leaves its orbital on the defect, the difference of the two curves is extended as a straight line. Levels have Kumagai and Oba's correction (Phys. Rev. B 89, 195205), and count from that method's own band edges. The ions beyond the cell are added, as a second vibration that a point charge displaces, to the relaxation energies, Huang–Rhys factors, light, barriers and cross-sections. Cross-sections follow Alkauskas, Yan and Van de Walle (Phys. Rev. B 90, 075202), on each method's anharmonic curves. All take HSE06's electron–phonon coupling with the bands within 26 meV of the edge, uncorrected for the cell's charge, and a point charge's Sommerfeld factor at HSE06's harmonic mean mass. That analysis is by our own code. There is no spin–orbit coupling, dispersion term, vibrational entropy or narrowing of the gap by vibrations.", "lab_check": {"result": "This kind missed most of the marks that were set before it was compared with measurements. Only its levels passed. The figures are HSE06's, mostly for Si, Ge and GaN, and no gate oxide or silicon nitride was checked.", "levels": "Passed in HSE06 and DD-r²SCAN, and missed in the other two. 55 of 57 were found, and missed by 0.13 eV on average (10% of the gap), and by up to 0.67. DD-r²SCAN's missed by 0.13, HISS's by 0.18 and r²SCAN's by 0.28. Differences within a host missed by 0.14 eV, which is 90% of their mean size, though those over 0.2 eV had the right sign in 93% of pairs. The only three in oxides (Ga₂O₃ and ZnO) were all about 0.4 eV too shallow (34 to 71% of their depth). HSE06's gaps of GaN and AlN are 8% too narrow, and the other hybrids' 5 to 16% too wide. Oxides' gaps may be further off.", "relaxation_energies": "Missed. 20 were too large by 0.17 eV on average (53% of the measured mean), as an offset and not a factor, and the other hybrids' were larger still. In GaN about 0.07 eV of that comes from how the measured ones are defined. Changes within a host were good to 28%, and those over 0.1 eV had the right sign in 96% of pairs. Ten phonon energies were 37% too low, largely as they leave out the ions beyond the cell.", "light": "Missed. All 16 energies were too low, by 0.45 eV on average (17%; DD-r²SCAN's missed by 12% and HISS's by 11%) and by up to 1.3 in ZnO, though changes over 0.2 eV within a host all had the right sign. Ten widths in GaN were within 11% on average, but their order was unreliable.", "cross_sections": "Missed badly. 30 of 44 got a value. The 16 that release under three times their relaxation energy were off by a median factor of 10, and by up to 10⁵. The other 14 were off by a median factor of about 6,000, and by up to 10¹⁰ or more, nearly all too low, as were all 7 at attractive centres.", "barriers": "Missed. The cross-sections' own had a value for only 11, which missed by 0.02 eV on average, or as much as their size. Of the 16 classical barriers on the curves, 8 were under 0.1 eV, and the rest were 0.12 to 2.3 eV. So a high barrier or a small cross-section here doesn't show that the real capture is slow."}, "known_error": "A random sample, of 69 levels of 25 defects, was repeated in HSE06 in a cell about twice as large, at one k-point. In gaps over 2 eV the levels moved by 0.3% of the gap on average, the relaxation energies by 1.5% of their mean and the barriers by 5% of theirs. In narrower gaps those were 1.3%, 7% and 27%, the last mostly in a few cases. Cross-sections typically moved under twofold, but at worst by over 10⁵ (in Ge). By the later, fuller set of those repeats, about one in nine distances between the minima, and one in seven Huang–Rhys factors, moved by 10% or more. Searching 26 crossings in all coordinates changed their barriers by about 20% of their mean, and lowered 5 by over 0.1 eV. In a small cell, VASP's HSE06 repeated 172 sums of the two relaxation energies to 0.3% of their mean in the wider gaps, and to 0.5% in the narrower. In one more it ended in another electronic state, and was 55% higher. A barrier that rests on an extended curve is rough. Searching 61 defects again, with three times the random moves, found a lower state at 7 of their 183 stable charges (4%).", "definitions": "Q is the mass-weighted distance along the straight line from the higher charge's minimum (x = 0) to the lower's (x = 1). A charge's relaxation energy is its energy at the other's structure above its own minimum. Its phonon energy is from the cell's curvature along Q about that minimum, and its Huang–Rhys factor counts the phonons in its relaxation. A barrier on the curves is the least classical energy at which the two states meet, with the carrier at its band's edge. Tunnelling or a crossing off the line can make a real activation energy far lower, and a repulsive centre's field adds to it. Marcus's is (released − λ)²/4λ, for the mean relaxation energy λ, where the two are within twofold. A capture is inverted if it releases more than the final charge's relaxation energy. Light's energies are vertical ones, between the level and that band's edge. They're given where they lie in the gap and both charges keep the carrier on the defect, and don't show that it glows. A width is at half height, for a Gaussian. It takes one vibration along the line for all those in the cell, and so is narrower than they would give wherever soft and stiff ones both take part. A cross-section is for direct capture by many phonons alone, into one final structure, and is the coefficient over √(3kT/m), with the density-of-states mass. It leaves out capture through excited or hydrogen-like states, other vibrations, Auger capture and light, so a real one can be far larger. The carrier is taken to be in its band, though many oxides trap holes by themselves. A host's atom between the sites, with an empty site beside it, has sometimes just swung aside by about 1 Å, with its bonds whole. A small v is a vacancy.", "notes_with_values_in_HSE06_unless_they_name_another_method": ["Some of these results are doubtful; see the notes after them."], "band_gap_eV": {"HSE06": 2.86, "DD-r²SCAN": 3.99, "HISS": 4.05, "r²SCAN": 1.78}, "level_above_valence_band_eV": {"HSE06": 0.69, "DD-r²SCAN": 1.36, "HISS": 1.37, "r²SCAN": 0.14}, "distance_between_the_minima_u½Å": {"HSE06": 3.12, "DD-r²SCAN": 3.27, "HISS": 3.41, "r²SCAN": 0.54}, "longest_move_of_an_atom_Å": {"HSE06": 0.2, "DD-r²SCAN": 0.22, "HISS": 0.23, "r²SCAN": 0.01}, "part_of_each_relaxation_energy_from_ions_beyond_the_cell_eV": 0.28, "states": [{"charge": 0, "net_spin_μB": 1, "structure_in_HSE06": "One Ga lies on a 6-fold site of Sn, with 6 O at 1.90 to 2.20 Å.", "relaxation_is_a_rough_one_from_an_extended_curve_in": "HSE06 and r²SCAN", "relaxation_energy_eV": {"HSE06": 1.08, "DD-r²SCAN": 1.09, "HISS": 1.39, "r²SCAN": 0.31}, "phonon_energy_meV": {"HSE06": 27, "DD-r²SCAN": 28, "HISS": 28, "r²SCAN": 27}, "Huang_Rhys_factor": {"HSE06": 33.0, "DD-r²SCAN": 33.0, "HISS": 43.0, "r²SCAN": 4.7}}, {"charge": -1, "net_spin_μB": 0, "structure_in_HSE06": "One Ga lies on a 6-fold site of Sn, with 6 O at 2.02 to 2.03 Å.", "relaxation_energy_eV": {"HSE06": 1.27, "DD-r²SCAN": 1.38, "HISS": 1.45, "r²SCAN": 0.33}, "phonon_energy_meV": {"HSE06": 31, "DD-r²SCAN": 31, "HISS": 31, "r²SCAN": 37}, "Huang_Rhys_factor": {"HSE06": 36.0, "DD-r²SCAN": 39.0, "HISS": 42.0, "r²SCAN": 4.8}}], "electron_capture": {"reaction": "Ga_Sn(0) + e⁻ → Ga_Sn(-1)", "centre": "neutral", "energy_released_eV": {"HSE06": 2.17, "DD-r²SCAN": 2.63, "HISS": 2.68, "r²SCAN": 1.63}, "barrier_rests_on_an_extended_curve_in": "r²SCAN", "Marcus's_barrier_eV": {"HSE06": 0.21, "DD-r²SCAN": 0.39, "HISS": 0.28, "r²SCAN": 1.35}, "emitted_light_eV": {"HSE06": 0.9, "DD-r²SCAN": 1.25, "HISS": 1.23, "r²SCAN": 1.31}, "its_width_at_0_K_eV": {"HSE06": 0.53, "DD-r²SCAN": 0.54, "HISS": 0.55, "r²SCAN": 0.37}, "absorbed_light_that_frees_the_carrier_eV": {"DD-r²SCAN": 3.72}, "doubts_on_the_cross_section": "The coupling along the line is very weak, as it is where symmetry forbids it, so other vibrations, or a band just past the edge, may carry the capture.", "direct_multiphonon_cross_section_at_300_K_cm²": {"HSE06": 1.5e-21, "DD-r²SCAN": 5.7e-23, "HISS": 8.7e-23, "r²SCAN": "under 1e-24"}, "its_range_among_the_hybrids_in_decades": 1.4, "in_HSE06": {"coupling_eV_per_u½Å": 0.0004, "coupling_taken_at": "Ga_Sn(0)", "Sommerfeld_factor_at_300_K": 1.0, "coefficient_at_300_K_cm³_per_s": 3.7e-14, "cross_section_cm²": {"150 K": 4.2e-22, "450 K": 3.7e-21}, "its_activation_energy_near_300_K_eV": 0.06}}, "hole_capture": {"reaction": "Ga_Sn(-1) + h⁺ → Ga_Sn(0)", "centre": "attractive", "energy_released_eV": {"HSE06": 0.69, "DD-r²SCAN": 1.36, "HISS": 1.37, "r²SCAN": 0.14}, "barrier_rests_on_an_extended_curve_in": "HSE06, DD-r²SCAN and r²SCAN", "barrier_on_the_curves_eV": {"HSE06": 0.04, "DD-r²SCAN": 0.0, "HISS": 0.0, "r²SCAN": 0.02}, "Marcus's_barrier_eV": {"HSE06": 0.05, "DD-r²SCAN": 0.0, "HISS": 0.0, "r²SCAN": 0.02}, "emitted_light_eV": {"DD-r²SCAN": 0.27}, "absorbed_light_that_frees_the_carrier_eV": {"HSE06": 1.96, "DD-r²SCAN": 2.74, "HISS": 2.82, "r²SCAN": 0.47}, "doubts_on_the_cross_section": "A value over 3.1e-14 cm² passes what s-wave scattering allows at 300 K, so it only shows that the capture is very fast.", "direct_multiphonon_cross_section_at_300_K_cm²": {"HSE06": 5e-13, "DD-r²SCAN": 2.2e-12, "HISS": 2.5e-12, "r²SCAN": 6.4e-14}, "its_range_among_the_hybrids_in_decades": 0.7, "in_HSE06": {"coupling_eV_per_u½Å": 0.077, "coupling_taken_at": "Ga_Sn(0)", "Sommerfeld_factor_at_300_K": 17.0, "coefficient_at_300_K_cm³_per_s": 5e-06, "cross_section_cm²": {"150 K": 7.7e-13, "450 K": 3.9e-13}, "its_activation_energy_near_300_K_eV": -0.02}}, "agreement_between_methods": {"the_level_lies": {"in the gap's lower half": "HSE06, DD-r²SCAN, HISS and r²SCAN"}, "the_lower_barrier_on_the_curves_is": {"the hole's": "HSE06, DD-r²SCAN, HISS and r²SCAN"}, "the_electron's_capture_is": {"inverted": "HSE06, DD-r²SCAN, HISS and r²SCAN"}, "the_hole's_capture_is": {"not inverted": "HSE06, HISS and r²SCAN", "inverted": "DD-r²SCAN"}, "range_of_λ_among_the_hybrids_as_percent_of_its_mean": 19}, "atoms_in_HSE06": {"orbital_that_takes_the_carrier": "By Löwdin's projections at x = 0.5 and one k-point, which can make like atoms differ, it has 70% on O6 (mostly p), and 2% on the half of the atoms that is furthest from the defect.", "bonds_and_near_distances_that_change_most_Å_from_0_to_-1": ["O6–Ga1 2.198 → 2.027", "O6–Sn2 2.191 → 2.042", "Sn1–O6 2.191 → 2.042", "O1–Ga1 1.899 → 2.027", "Sn2–O7 2.022 → 2.088", "Sn1–O8 2.022 → 2.088"], "columns": "atom | place at x = 0, in Å from the defect's middle | move to x = 1, in Å | moments at x = 0 and 1, in μB | Bader charges likewise", "nearest_atoms": ["Ga1 | 0.00 0.00 0.00 | 0.14 0.14 0.00 | 0.00 0.00 | 2.06 2.07", "O1 | -1.35 -1.34 0.00 | 0.06 0.05 0.00 | 0.00 0.00 | -1.32 -1.31", "O2 | -0.76 1.04 1.53 | -0.01 0.01 0.03 | 0.02 0.00 | -1.31 -1.32", "O3 | -0.76 1.04 -1.53 | -0.01 0.01 -0.03 | 0.02 0.00 | -1.31 -1.32", "O4 | 1.05 -0.76 -1.53 | 0.00 -0.01 -0.03 | 0.02 0.00 | -1.31 -1.32", "O5 | 1.05 -0.76 1.53 | 0.00 -0.01 0.03 | 0.02 0.00 | -1.31 -1.32", "O6 | 1.56 1.55 0.00 | 0.02 0.02 0.00 | 0.84 0.00 | -0.75 -1.31", "Sn1 | 2.58 2.56 1.65 | -0.08 -0.08 -0.07 | 0.01 0.00 | 2.62 2.62", "Sn2 | 2.58 2.56 -1.65 | -0.08 -0.08 0.07 | 0.01 0.00 | 2.62 2.62", "O7 | 3.47 3.46 -3.23 | -0.03 -0.03 0.05 | 0.00 0.00 | -1.32 -1.32", "O8 | 3.47 3.46 3.23 | -0.03 -0.03 -0.05 | 0.00 0.00 | -1.32 -1.32"]}, "curves_in_HSE06": {"columns": "x | Q in u½Å | the cell's energy in eV above its own minimum, of Ga_Sn(0) | of Ga_Sn(-1). Brackets mark a point that the curve leaves out, as one charge's electrons are changing their state there or before it, and a dash one that wasn't obtained.", "points": ["-1.74 | -5.42 | 2.605 | 6.396", "-1.28 | -3.98 | 1.401 | 4.600", "-0.84 | -2.61 | 0.601 | 3.105", "-0.42 | -1.30 | 0.148 | 1.913", "0.00 | 0.00 | 0.000 | 0.992", "0.25 | 0.78 | 0.051 | 0.572", "0.50 | 1.56 | 0.194 | 0.261", "0.75 | 2.34 | (0.372) | 0.067", "1.00 | 3.12 | (0.464) | 0.000", "1.36 | 4.25 | (0.648) | 0.153", "1.71 | 5.34 | (1.104) | 0.617", "2.06 | 6.40 | (1.890) | 1.420", "2.40 | 7.47 | (3.073) | 2.624"]}, "host_crystal": {"primitive_cell_Å": ["0.0000 0.0000 3.2007", "4.7596 0.0000 0.0000", "0.0000 4.7596 0.0000"], "supercell_matrix": [[-2, 2, -1], [2, -1, -2], [-2, -2, 1]], "nearest_image_Å": 12.4, "means_over_directions_in_r²SCAN": {"optical_permittivity": 4.12, "static_permittivity": 11.2, "mean_longitudinal_optical_phonon_meV": 79}, "masses_of_one_band_and_valley_in_HSE06": {"electron": {"density_of_states": 0.23, "harmonic_mean": 0.23}, "hole": {"density_of_states": 1.4, "harmonic_mean": 1.4}}}, "notes_on_the_results": {"notes_with_values_in_HSE06_unless_they_name_another_method": ["In HSE06 and DD-r²SCAN the carrier changes its orbital on the defect between the minima. The curves keep to one orbital, so barriers beyond that change are less sure."]}, "run_times": ["HSE06 relaxation and search for lower electronic states in our DFT code, 3 runs (120 atoms): 17 to 19 s each on one H100.", "HSE06 in our DFT code: both charges' relaxations, the points of both curves, and the searches for lower electronic states (120 atoms): 135 s on one H100.", "HSE06 relaxation of the perfect supercell, and band edges in the primitive cell, in our DFT code (120 atoms): 16 s on one H200.", "HSE06 electron–phonon couplings with the band edges in our DFT code (120 atoms): 101 s on one H100.", "DD-r²SCAN in our DFT code: both charges' relaxations, the points of both curves, and the searches for lower electronic states (120 atoms): 173 s on one H100.", "DD-r²SCAN relaxation of the perfect supercell, and band edges in the primitive cell, in our DFT code (120 atoms): 12 s on one H200.", "HISS in our DFT code: both charges' relaxations, the points of both curves, and the searches for lower electronic states (120 atoms): 209 s on one H100.", "HISS relaxation of the perfect supercell, and band edges in the primitive cell, in our DFT code (120 atoms): 22 s on one H200.", "r²SCAN in our DFT code: both charges' relaxations, the points of both curves, and the searches for lower electronic states (120 atoms): 434 s on 32 vCPUs (AMD EPYC 9755).", "r²SCAN relaxation of the perfect supercell, and band edges in the primitive cell, in our DFT code (120 atoms): 14 s on 32 vCPUs (Intel Xeon)."]}